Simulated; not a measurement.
{"formula": "YbMnSi2O7", "space_group": "C2", "property": "plasma frequency and Fermi velocity", "method": {"name": "r²SCAN+U (U = 1.7 eV on Mn)", "program": "The DFT code and BoltzTraP2 26.3.1", "known_error": "In our tests on 28 metals, its plasma frequencies missed the measured ones by 13% in the median and were mostly too high, most of all in the magnets Fe and FeSn, at 1.7 and 2.6 times the measured."}, "notes": ["BoltzTraP2 interpolated the bands from 1256 irreducible k-points. The sums over the Fermi surface are at 300 K, without spin–orbit coupling. The plasma frequency is Drude's, unscreened. All electrons are taken to have one mean free path λ, which isn't calculated. Correlations that make electrons heavier are left out.", "These figures depend on the U, and this method can leave a real Mott insulator metallic.", "These are the figures of the magnetic order that is given, and can change much with that order.", "The remaining notes are on the crystal's structure and ground state.", "r²SCAN binds trivalent Yb too weakly, by about 0.6 eV for each Yb atom beyond its usual error, and divalent YbCl₂ by 0.4, in our tests against measurement. It also puts Yb's filled 4f levels too high, which narrows the gap of a compound of divalent Yb or closes it.", "The ground state's two gaps alone don't show whether spin–orbit coupling has inverted the bands.", "r²SCAN+U can choose the wrong magnetic order, or give one to a crystal that really has none."], "caution": "Some of these results are doubtful; see the notes after them.", "structure": {"cell": {"a": 6.481, "b": 8.532, "c": 4.613, "beta": 99.16}, "sites": [["Yb", "2a", 0, 0, 0], ["Mn", "2a", 0, 0.6184, 0], ["Si", "4c", 0.2253, 0.2911, 0.4155], ["O", "2b", 0, 0.2344, 0.5], ["O", "4c", 0.1172, 0.8016, 0.2757], ["O", "4c", 0.2121, 0.4522, 0.2295], ["O", "4c", 0.2281, 0.6397, 0.7882]], "relaxed_in": "r²SCAN+U (U = 1.7 eV on Mn)", "starting_structure": "a calculated one from the Alexandria database"}, "values": {"plasma_frequency_eV": 0.32, "rms_fermi_velocity_1e5_m_per_s": 0.74, "resistivity_times_mean_free_path_1e-16_ohm_m2": 522, "lowest_plasma_frequency_eV": 0.1, "highest_plasma_frequency_eV": 0.43, "resistivity_times_mean_free_path_along_best_axis_1e-16_ohm_m2": 312, "resistivity_times_mean_free_path_along_worst_axis_1e-16_ohm_m2": null, "spin_polarisation_of_current_percent": 95}, "ground_state": {"method": "r²SCAN+U", "program": "dft", "energy_above_hull_meV_per_atom": 52, "magnetic_order": "ferromagnetic", "kind_of_order_is_decided_in_this_method": false}, "notes_on_the_results": {"notes": ["The plasma frequency is 0.43 eV at 19° from [101], 0.34 along b and 0.10 along [10−1], with a root mean square of 0.32.", "The resistivity times λ is 312 × 10⁻¹⁶ Ω m² at 20° from [101], 448 along b and 3200 along [10−1], with a harmonic mean of 522. A product of over 999 isn't given as a value, since it is only rough, and the k-mesh's noise can make it far too low.", "The mean plasma frequency is 0.32 eV for the majority spin and 0.05 eV for the minority spin, which add in squares. In these sums the two spins have 0.03 and 0.05 states per eV and atom, with root-mean-square velocities of 1.19 and 0.15 × 10⁵ m/s. With one relaxation time, the current's spin polarisation is 95%, in favour of the majority spin.", "A plasma frequency under 0.2 eV may be mostly the k-mesh's noise.", "The remaining notes are on the crystal's structure and ground state.", "The magnetic order is undecided, since the lowest states are too close to rank with confidence.", "The ground state's Fermi level lies about 0.2 eV below a gap of about 1.0 eV, with 1 hole between them for every 11 atoms.", "The crystal comes out as a metal with its U, which suits insulators: a U favours moments, and an order of charges or orbitals that would open a gap can be missed."]}, "run_times": {"this_property": ["r²SCAN+U single point with band energies, 6 runs (11 atoms, 768 k-points, spin-polarised): from 5.0 min (bands at 468 k-points) to 6.8 min (bands at 172 k-points) on 16 vCPUs (Intel Xeon), summing to 37 min.", "BoltzTraP2, band interpolation and Boltzmann transport, 3 runs (11 atoms, 2 bands): from 2 s (172 irreducible k-points) to 5 s (1,256 irreducible k-points) on 4 vCPUs (AMD EPYC), summing to 9 s.", "Together these used 9.7 vCPU-hours."]}}